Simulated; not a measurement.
{"material": "amorphous SiO₂/largely crystalline HfO₂ with an oxide layer of 75% In and 25% Ca", "family": "dipole layers between amorphous silica and largely crystalline hafnia", "design": {"dopant": "Ca", "codopant": "In", "share": 75}, "added_cations_1e14_per_cm2": {"Ca": 1.81, "In": 5.44}, "method": "Learned potentials made this structure. NEP89 quenched the two films, and PET-MAD relaxed them, and then, with every mass set to 25 u, melted the middle of the stack at 5000 K, held it at 3200 K for 4.5 ps, cooled it to 1400 K in 9 ps and then to 100 K, and relaxed it. r²SCAN at 500 eV (PAW, Γ point, dipole correction) then relaxed it for up to 12 steps, towards 0.12 eV/Å. Atoms tagged 0 stayed where the potentials put them, and those tagged 2 moved as one body. The undoped stacks' and crystalline oxides' values were calculated beforehand in the DFT code, with the same PAW files. A threshold shift is the vacuum step of a blank, which is the same stack with a layer of HfO₂, less this stack's.", "check_against_measurements": "This method missed its check: for six elements, differences between mean shifts were 0.32 V off, where 0.25 was allowed and predicting no change gives 0.44. That supports a large change's direction, and not its size. The other quantities are unchecked. No measured shift was compared for Ca. No measured shift was compared for In.", "limits": "There is no silicon channel, gate metal or fixed charge, and the layer was put at the interface by hand. The potentials have no explicit long-range electrostatics. PET-MAD's energies favour large dipoles more than r²SCAN's do, so it probably exaggerates differences between layers. The slab's free faces can set its gap. The melt's height is fixed by an assumed volume for each oxide, which the added thickness mostly repeats.", "note": "This is one small glass. Its step scatters from glass to glass by 0.6 to 1.2 V, depending on the layer, so only the mean of many is a prediction. A state's shares are as the DFT code divides it among the atoms, and another division would give other shares.", "zero_of_the_shifts": "The blank only adds HfO₂ to HfO₂, which should shift nothing, yet its vacuum step lies 0.26 ± 0.05 V from that of the stack with no layer, for an unknown cause. So the zero of these shifts is unsure by about that much, and those from the blank were mostly more negative than the measured ones.", "threshold_shift_of_all_cells_V": {"mean": -0.485, "standard_error": 0.079, "cells": 127, "mean_from_the_stack_with_no_layer": -0.219}, "r2SCAN": {"vacuum_step_hafnia_less_silica_eV": -2.291, "slab_gap_eV": 3.583, "highest_filled_state_shares": {"O": 0.94, "Si": 0.03, "Hf": 0.0, "In": 0.02, "Ca": 0.0}, "lowest_empty_state_shares": {"O": 0.54, "Si": 0.02, "Hf": 0.11, "In": 0.31, "Ca": 0.01}, "threshold_shift_V": 0.699, "largest_force_left_eV_per_angstrom": 0.114, "dopants": {"Ca": {"effective_coordination_number": 4.64, "oxygen_bond_angstrom": 2.369, "share_of_its_oxygens_on_Si": 0.5, "share_of_its_oxygens_on_Hf": 0.62}, "In": {"effective_coordination_number": 4.77, "oxygen_bond_angstrom": 2.116, "share_of_its_oxygens_on_Si": 0.35, "share_of_its_oxygens_on_Hf": 0.69}}, "Si_O_Si_bridges": 41, "oxygens_on_one_Si": 14, "O_O_bonds": 0}, "structure_from_the_learned_potentials": {"cell_angstrom": [10.5, 10.5, 29.0], "elements": "O O O Si O Si O Si O O O Si Si O Si O Si O O Si O O O Si Si O O O Si Si O Si O Si O Si O Si O Si O O Si O Si O O O O Si O O O O O O O O O O Si O Si O Si O O O O O Si O O O O O Hf O Hf Hf Hf Hf O O O O Hf O O Hf O O Hf O O Hf O O Hf O O O Hf O O O O Hf O Hf Hf O O O Hf O Hf O Hf O Hf O O Hf O O O O O O O O O O Hf Hf O Hf O Hf O O Hf O O In In O O O In In In O O O O Ca O In Ca O O", "tags": "0001011001011100000101101101110001101010100110110100101011000011010100011111211122112121222222122211211121212212221112121112222121121121221221121111111111111111111", "positions_angstrom": [[5.747, 2.725, 7.695], [1.735, 3.892, 5.727], [0.318, 4.396, 7.873], [6.384, 2.926, 9.143], [6.294, 5.914, 7.555], [2.417, 6.047, 16.384], [10.096, 4.578, 10.484], [0.259, 4.372, 6.246], [9.318, 0.576, 5.465], [5.304, 6.049, 11.649], [5.131, 6.697, 5.46], [1.76, 9.039, 12.336], [0.772, 4.972, 9.361], [9.457, 3.981, 15.924], [8.843, 1.992, 6.125], [10.344, 5.91, 5.842], [7.461, 5.685, 8.657], [9.013, 8.357, 6.105], [1.593, 8.544, 7.829], [6.416, 9.434, 11.376], [6.5, 4.325, 5.504], [5.719, 9.139, 9.914], [4.418, 1.991, 12.905], [5.953, 2.95, 6.106], [1.633, 8.076, 9.462], [7.009, 8.033, 11.979], [3.918, 0.04, 8.692], [1.05, 8.859, 10.815], [9.088, 4.213, 11.706], [4.348, 8.971, 9.042], [9.634, 3.344, 5.635], [9.035, 6.769, 6.307], [1.346, 0.962, 8.497], [9.002, 3.428, 14.464], [8.353, 2.73, 11.509], [6.416, 5.857, 5.926], [7.464, 4.063, 14.364], [2.049, 9.017, 6.346], [7.155, 1.555, 9.492], [10.226, 0.905, 8.528], [7.141, 6.636, 9.871], [4.352, 7.884, 7.798], [3.193, 3.701, 6.455], [0.957, 6.608, 9.401], [6.848, 6.493, 11.441], [0.735, 9.336, 5.489], [3.211, 8.204, 9.914], [3.213, 4.754, 12.635], [9.304, 1.963, 7.694], [8.242, 1.329, 10.654], [8.743, 6.346, 7.88], [9.842, 10.011, 7.801], [9.826, 4.037, 13.168], [4.4, 3.028, 5.542], [7.629, 0.047, 11.46], [3.531, 5.275, 6.936], [5.317, 3.28, 10.246], [2.183, 4.332, 9.727], [7.236, 1.981, 5.79], [2.794, 10.474, 6.454], [9.833, 9.723, 6.201], [7.792, 6.409, 5.352], [4.093, 0.404, 13.04], [4.324, 0.159, 14.652], [3.943, 6.858, 6.562], [9.708, 0.978, 10.061], [7.516, 4.09, 8.974], [2.648, 7.788, 12.786], [2.828, 7.73, 5.748], [3.059, 2.506, 7.577], [2.815, 0.906, 7.806], [5.29, 10.021, 12.371], [4.694, 0.461, 17.703], [3.046, 5.452, 15.042], [8.866, 1.834, 14.456], [9.673, 9.466, 16.118], [0.346, 5.486, 23.218], [9.044, 6.805, 14.942], [7.422, 5.857, 15.311], [9.048, 9.028, 17.925], [2.097, 8.15, 22.113], [7.345, 5.487, 23.218], [2.001, 7.604, 16.125], [5.587, 0.162, 20.043], [7.346, 6.739, 21.634], [9.08, 2.35, 19.898], [9.095, 8.15, 22.116], [2.132, 2.671, 20.023], [7.343, 4.015, 21.83], [5.592, 2.899, 22.12], [0.344, 9.265, 21.83], [9.094, 4.339, 23.645], [7.346, 0.234, 23.224], [7.343, 1.488, 21.642], [2.01, 5.396, 19.691], [0.345, 0.233, 23.224], [5.6, 9.587, 23.646], [2.095, 4.337, 23.648], [1.914, 9.126, 18.086], [0.28, 7.788, 17.987], [7.348, 9.268, 21.827], [5.515, 5.396, 19.192], [3.998, 1.342, 19.523], [3.516, 5.602, 17.585], [5.59, 1.531, 23.597], [7.273, 7.831, 17.843], [2.093, 6.779, 23.586], [0.294, 6.613, 19.573], [5.595, 6.782, 23.588], [3.844, 5.486, 23.216], [7.268, 6.478, 19.321], [3.842, 4.013, 21.828], [9.093, 9.585, 23.648], [9.096, 1.529, 23.597], [0.505, 1.405, 19.57], [2.121, 2.224, 15.189], [3.571, 1.18, 16.174], [2.092, 1.527, 23.599], [8.974, 3.774, 17.83], [5.592, 4.341, 23.642], [2.072, 3.966, 18.317], [2.03, 10.444, 16.604], [7.651, 10.408, 18.384], [2.093, 2.896, 22.123], [0.345, 6.738, 21.633], [3.845, 6.739, 21.633], [2.097, 9.584, 23.644], [9.034, 7.825, 19.936], [9.097, 6.78, 23.59], [7.301, 2.698, 17.903], [2.312, 0.196, 19.388], [0.345, 1.486, 21.641], [3.806, 8.272, 18.183], [0.366, 2.822, 18.085], [9.093, 2.898, 22.122], [3.852, 6.676, 19.447], [3.842, 1.488, 21.641], [5.598, 8.15, 22.114], [9.169, 5.316, 19.15], [3.847, 0.234, 23.224], [3.85, 9.266, 21.83], [2.002, 7.907, 19.969], [7.17, 1.46, 19.556], [0.345, 4.013, 21.831], [4.962, 2.911, 15.664], [3.889, 4.543, 10.766], [5.492, 3.919, 17.569], [7.968, 5.402, 11.938], [5.796, 6.575, 14.602], [2.666, 10.436, 12.419], [4.094, 6.531, 13.43], [3.365, 3.479, 14.172], [0.178, 7.963, 15.047], [7.301, 5.207, 17.263], [5.564, 2.713, 19.958], [10.441, 10.236, 18.742], [5.654, 7.762, 19.998], [6.467, 1.99, 14.132], [1.151, 5.205, 16.996], [5.724, 9.278, 18.445], [0.308, 0.684, 15.0], [3.634, 2.754, 17.917], [0.612, 9.288, 13.501]]}, "structure_after_r2SCAN": {"cell_angstrom": [10.5, 10.5, 29.0], "elements": "O O O Si O Si O Si O O O Si Si O Si O Si O O Si O O O Si Si O O O Si Si O Si O Si O Si O Si O Si O O Si O Si O O O O Si O O O O O O O O O O Si O Si O Si O O O O O Si O O O O O Hf O Hf Hf Hf Hf O O O O Hf O O Hf O O Hf O O Hf O O Hf O O O Hf O O O O Hf O Hf Hf O O O Hf O Hf O Hf O Hf O O Hf O O O O O O O O O O Hf Hf O Hf O Hf O O Hf O O In In O O O In In In O O O O Ca O In Ca O O", "tags": "0001011001011100000101101101110001101010100110110100101011000011010100011111211122112121222222122211211121212212221112121112222121121121221221121111111111111111111", "positions_angstrom": [[5.747, 2.725, 7.695], [1.735, 3.892, 5.727], [0.318, 4.396, 7.873], [6.427, 2.881, 9.126], [6.294, 5.914, 7.555], [1.778, 5.711, 16.102], [10.058, 4.562, 10.518], [0.259, 4.372, 6.246], [9.318, 0.576, 5.465], [5.164, 6.006, 11.567], [5.131, 6.697, 5.46], [1.447, 8.833, 12.201], [0.752, 4.896, 9.375], [8.737, 3.814, 15.862], [8.843, 1.992, 6.125], [10.344, 5.91, 5.842], [7.461, 5.685, 8.657], [9.013, 8.357, 6.105], [1.593, 8.544, 7.829], [6.328, 9.386, 11.353], [6.5, 4.325, 5.504], [5.682, 9.093, 9.885], [4.003, 1.798, 12.751], [5.953, 2.95, 6.106], [1.59, 8.012, 9.402], [6.872, 7.981, 11.996], [3.918, 0.04, 8.692], [0.825, 8.737, 10.664], [8.957, 4.169, 11.66], [4.301, 8.965, 9.034], [9.634, 3.344, 5.635], [9.035, 6.769, 6.307], [1.346, 0.962, 8.497], [8.497, 3.313, 14.333], [8.282, 2.679, 11.406], [6.416, 5.857, 5.926], [6.963, 3.938, 14.137], [2.049, 9.017, 6.346], [7.179, 1.48, 9.39], [10.226, 0.905, 8.528], [7.087, 6.642, 9.852], [4.352, 7.884, 7.798], [3.193, 3.701, 6.455], [1.024, 6.506, 9.348], [6.713, 6.454, 11.4], [0.735, 9.336, 5.489], [3.14, 8.235, 9.912], [3.1, 4.551, 12.444], [9.304, 1.963, 7.694], [8.203, 1.253, 10.607], [8.743, 6.346, 7.88], [9.842, 10.011, 7.801], [9.516, 3.957, 13.204], [4.4, 3.028, 5.542], [7.548, -0.008, 11.423], [3.531, 5.275, 6.936], [5.39, 3.171, 10.284], [2.12, 4.168, 9.734], [7.236, 1.981, 5.79], [2.794, 10.474, 6.454], [9.833, 9.723, 6.201], [7.792, 6.409, 5.352], [3.798, 0.201, 12.871], [3.927, -0.098, 14.477], [3.943, 6.858, 6.562], [9.694, 0.923, 10.062], [7.516, 4.09, 8.974], [2.246, 7.531, 12.668], [2.828, 7.73, 5.748], [3.059, 2.506, 7.577], [2.815, 0.906, 7.806], [5.154, 9.998, 12.289], [4.067, 0.13, 17.446], [2.458, 5.194, 14.764], [8.375, 1.716, 14.29], [9.078, 9.231, 15.798], [-0.396, 5.074, 22.917], [8.471, 6.588, 14.899], [6.884, 5.615, 15.323], [8.362, 8.64, 17.525], [1.355, 7.739, 21.812], [6.603, 5.075, 22.917], [1.36, 7.284, 15.919], [4.844, -0.269, 19.769], [6.605, 6.328, 21.333], [8.342, 1.95, 19.587], [8.353, 7.738, 21.815], [1.396, 2.275, 19.728], [6.602, 3.604, 21.529], [4.851, 2.488, 21.819], [-0.397, 8.854, 21.529], [8.352, 3.927, 23.344], [6.605, -0.177, 22.923], [6.601, 1.077, 21.341], [1.255, 5.008, 19.378], [-0.396, -0.178, 22.923], [4.858, 9.176, 23.344], [1.354, 3.925, 23.346], [1.19, 8.745, 17.747], [-0.462, 7.384, 17.657], [6.606, 8.856, 21.526], [4.774, 5.013, 18.996], [3.261, 0.924, 19.241], [2.842, 5.248, 17.329], [4.848, 1.12, 23.295], [6.602, 7.396, 17.471], [1.352, 6.368, 23.284], [-0.438, 6.248, 19.279], [4.853, 6.37, 23.287], [3.102, 5.075, 22.915], [6.568, 6.093, 19.042], [3.1, 3.602, 21.527], [8.351, 9.174, 23.347], [8.355, 1.118, 23.295], [-0.205, 0.989, 19.268], [1.576, 1.93, 14.863], [2.973, 0.88, 15.905], [1.351, 1.115, 23.298], [8.242, 3.338, 17.716], [4.851, 3.929, 23.341], [1.334, 3.582, 18.005], [1.423, 10.137, 16.328], [6.942, 9.961, 18.1], [1.351, 2.485, 21.822], [-0.397, 6.327, 21.332], [3.104, 6.328, 21.332], [1.356, 9.173, 23.342], [8.291, 7.434, 19.633], [8.356, 6.368, 23.289], [6.575, 2.242, 17.615], [1.58, -0.196, 19.087], [-0.397, 1.075, 21.34], [3.091, 7.925, 17.925], [-0.345, 2.402, 17.78], [8.351, 2.487, 21.821], [3.127, 6.307, 19.157], [3.1, 1.076, 21.34], [4.856, 7.739, 21.813], [8.49, 4.894, 18.987], [3.106, -0.178, 22.922], [3.108, 8.855, 21.528], [1.255, 7.531, 19.657], [6.424, 1.005, 19.253], [-0.397, 3.602, 21.53], [4.362, 2.653, 15.493], [3.897, 4.413, 10.625], [4.79, 3.526, 17.419], [7.835, 5.352, 11.862], [5.283, 6.38, 14.63], [2.415, 10.166, 12.244], [3.737, 6.332, 13.307], [2.838, 3.241, 13.926], [-0.389, 7.727, 14.737], [6.622, 4.794, 17.222], [4.832, 2.302, 19.642], [9.725, 9.826, 18.427], [4.953, 7.387, 19.687], [5.987, 1.831, 14.029], [0.524, 4.813, 16.632], [5.02, 8.868, 18.106], [-0.245, 0.462, 14.732], [2.892, 2.362, 17.639], [0.23, 9.088, 13.293]]}, "run_times": ["melt and quench of 2 cells with the learned potential PET-MAD, 64 runs (163 atoms): 2,152 to 5,158 s each on 4 vCPUs (AMD EPYC, Intel Xeon).", "r²SCAN relaxation, 127 runs (163 atoms): 127 to 1,056 s each on 16 vCPUs (AMD EPYC, Intel Xeon).", "HSE06 single point, 4 runs (163 atoms): 449 to 488 s each on 16 vCPUs (AMD EPYC)."]}